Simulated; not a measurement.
{"formula": "Y6PSe5", "space_group": "C2/m", "property": "electric field gradients and quadrupole couplings", "method": {"name": "r²SCAN", "program": "dft", "known_error": "In our tests on 74 crystals, 83 quadrupole couplings of various elements lay typically 10% from the measured ones, and within 25% four times in five, though small ones can be far off."}, "notes": ["The gradients are for atoms at rest. Vzz is the tensor's principal value of largest size. A site's number counts its element's sites in the structure's order."], "caution": "Some of these results are doubtful; see the notes after them.", "structure": {"cell": {"a": 7.033, "b": 12.223, "c": 7.06, "beta": 109.43}, "sites": [["Y", "4i", 0.2358, 0, 0.7642], ["Y", "8j", 0.236, 0.1568, 0.2356], ["P", "2a", 0, 0, 0], ["Se", "2d", 0, 0.5, 0.5], ["Se", "4g", 0, 0.3333, 0], ["Se", "4h", 0, 0.1712, 0.5]], "relaxed_in": "r²SCAN", "starting_structure": "a calculated one from the Alexandria database"}, "values": {"sites": {"Y1": {"Vzz_1e21_V_per_m2": -3.4, "asymmetry": 0.07}, "Y2": {"Vzz_1e21_V_per_m2": -3.21, "asymmetry": 0.11}, "P": {"Vzz_1e21_V_per_m2": -0.07, "asymmetry": 0.71, "Vzz_axis": "at 52° to its shortest bond (to Y)"}, "Se1": {"Vzz_1e21_V_per_m2": 3.67, "asymmetry": 0.13}, "Se2": {"Vzz_1e21_V_per_m2": -0.5, "asymmetry": 0.3}, "Se3": {"Vzz_1e21_V_per_m2": -2.24, "asymmetry": 0.26}}}, "ground_state": {"method": "r²SCAN", "program": "dft", "energy_above_hull_meV_per_atom": 0, "magnetic_order": "none"}, "notes_on_the_results": {"notes": ["At P, a coarser mesh of k-points changes the gradient by 17%.", "By Löwdin's projections, P's p orbital along the axis of Vzz holds 1.33 electrons, and the two across it 1.32 each on average. These counts move charge from anions to cations, so they compare only between sites with like neighbours, and to about 0.03 electron. In our tests an imbalance of under 0.2 electron followed the gradient poorly.", "At Y1, Y2, Se1, Se2 and Se3, a coarser mesh of k-points may change the gradient by up to a quarter, or by 0.04 × 10²¹ V/m² where it is small."]}, "run_times": {"this_property": ["r²SCAN single point with electric field gradients, 2 runs (12 atoms): 13 s (288 k-points) and 26 s (9×9×9 k-mesh) on 16 vCPUs (AMD EPYC).", "r²SCAN single point (12 atoms, 288 k-points): 21 s on 16 vCPUs (AMD EPYC).", "Together these used 16 vCPU-minutes."]}}